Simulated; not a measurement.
{"formula": "Zn2FeIrO6", "space_group": "P2_1/c", "property": "band gap", "method": {"name": "HSE06, without phonons or spin–orbit coupling", "program": "The DFT code (and the DFT code for the ground state's spin–orbit coupling)", "known_error": "In our tests on 44 magnetic insulators of 3d metals, HSE06 missed the measured gap, mostly an edge of absorption, by 0.7 eV on average, and was usually too wide."}, "notes": ["The least direct gap is taken within one spin.", "HSE06 with spin–orbit coupling isn't set up here for magnets.", "Spin–orbit coupling, which is left out, may change this gap.", "An atomic sphere holds only a third to three quarters of a 4d or 5d ion's spin.", "Coordinates of k are in the reciprocal axes of the conventional cell.", "The remaining notes are on the crystal's structure and ground state.", "The ground state's two gaps alone don't show whether spin–orbit coupling has inverted the bands.", "The magnetic orders were compared without spin–orbit coupling, which is strong on Ir, and can change which is lowest.", "r²SCAN+U can choose the wrong magnetic order, or give one to a crystal that really has none."], "caution": "Some of these results are doubtful; see the notes after them.", "structure": {"cell": {"a": 5.152, "b": 5.153, "c": 9.162, "beta": 123.7}, "sites": [["Zn", "4e", 0.2536, 0.0331, 0.7454], ["Fe", "2a", 0, 0, 0], ["Ir", "2d", 0.5, 0, 0.5], ["O", "4e", 0.1091, 0.1768, 0.4347], ["O", "4e", 0.2678, 0.6819, 0.4327], ["O", "4e", 0.3737, 0.0866, 0.2551]], "relaxed_in": "r²SCAN+U (U = 2.5 eV on Fe)", "starting_structure": "a calculated one from the Alexandria database"}, "values": {"band_gap_eV": 0.97, "gap_type": "indirect", "valence_top_at": "Γ", "conduction_bottom_at": "zone-boundary point k = (0.5, 0, 0)", "least_direct_gap_eV": 1.05, "least_direct_gap_at": "Γ", "band_gap_with_spin_orbit_eV": null, "sizes_of_the_largest_moments_within_atomic_spheres_μB": {"Fe": 3.97, "Ir": 0.82, "O": 0.1}}, "ground_state": {"method": "r²SCAN+U", "program": "The DFT code, and the DFT code for spin–orbit coupling, in r²SCAN's locally collinear form", "energy_above_hull_meV_per_atom": 89, "band_gap_eV": 0.0, "band_gap_with_spin_orbit_eV": 0.11, "magnetic_order": "ferrimagnetic"}, "notes_on_the_results": {"notes": ["Both edges belong to the majority spin.", "HSE06 can hold up moments and open a false gap in a compound of a 4d or 5d metal that is really a metal, as many ruthenates and molybdates are.", "The structure was relaxed as a metal's, since r²SCAN+U leaves it no gap.", "The remaining notes are on the crystal's structure and ground state.", "The crystal comes out as a metal with its U, which suits insulators: a U favours moments, and an order of charges or orbitals that would open a gap can be missed.", "That build's U acts on slightly different orbitals, and its runs started from the ground state's moments, but not from its filling of the orbitals. The run with the coupling has a gap of 0.11 eV, and the ground state has none without it, where one under 0.05 eV counts as none. With the coupling, single spins ended up to 17° from their starting order and axis, so its changes include that. The spins' common axis was held where it started, and another may be lower in energy. Of the run without the coupling, the DFT code warned, as it usually does for a metal with a U, that a state with another order of spins, orbitals or charges may be lower and have a gap.", "With spin–orbit coupling, Ir's spin density can point many ways within each atom, and r²SCAN has no unique form for that. The run with it takes the locally collinear form, which follows the spin's direction at each point. The gap and Ir's spin can depend strongly on that choice, and on the code. The projected form, which is the DFT code's default and takes only the spin along one axis, tends to give narrower gaps, and the multicollinear form wider ones. None is known to be the most accurate."]}, "run_times": {"this_property": ["HSE06 single point with band energies, 3 runs (20 atoms, 72 k-points, spin-polarised): from 83 s to 2.4 min (both of those: bands at 9 k-points) on 16 vCPUs (AMD EPYC), summing to 5.6 min.", "PBEsol+U single point, 6 runs (20 atoms, 18 k-points, spin-polarised): 9 to 14 s each on 4 vCPUs (AMD EPYC), summing to 65 s.", "PBEsol+U search for the lowest filling of the orbitals (20 atoms, 18 k-points, spin-polarised, light settings): 58 s on 4 vCPUs (AMD EPYC).", "Together these used 98 vCPU-minutes."]}}